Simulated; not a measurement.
{"formula": "Li4NiCo3(PO4)4", "space_group": "Pm", "property": "orbital make-up of the electronic states", "method": {"name": "r²SCAN+U (U = 2.4 eV on Ni and 2.3 eV on Co), with Löwdin's projections of the states", "program": "our DFT code", "known_error": "In our tests on eleven compounds of Cr to Ni, VASP's U, which acts on other orbitals than our DFT code's, gave the d states 1 to 9 points more of the valence edge, in one made the lowest empty state another band's, and moved the d states' centre up by up to 0.4 eV and the anion's p down by up to 0.6 in the five where those were compared, while another choice of orbitals often changes a share by 10 to 60% of itself."}, "notes": ["Our DFT code projects the states on free atoms' orbitals, made orthogonal by Löwdin's method, and our own script averages over energy, so counts and shares are approximate.", "A shell's centre is the mean energy of the middle 80% of its filled states, over all its element's atoms, and its marks are the means around their 10% and 90% points. Its count includes its share of the bonds, so a formally empty shell has one too.", "What a shell has below the lowest energy that is counted, as in the 2s bands of N, O and F, is left out, so its count can be short.", "Energies are from the valence-band top, and states are counted down to −12 eV. A shell may have gaps between its marks, so its centre is a mean and needn't be a level. Weight in a distant band can pull a mark far out, and the centre too.", "The U lowers the filled states of the shell that it acts on and raises the empty ones, so these figures depend on its size.", "The shares of the highest filled and the lowest empty state are means over any states that are degenerate with them. Those within 0.3 eV can differ, since a flatter band nearby can outweigh that state.", "The rest of the states lies in shells that aren't named, such as most elements' outer s, or in no orbital, as between the atoms. Most metals' empty p shells aren't projected on, so their neighbours' counts and shares take in part of that weight.", "The remaining notes are on the crystal's structure and ground state.", "In our tests on oxides, the gap in r²SCAN with a U missed measured ones by 0.5 eV on average, and was about as often too wide as too narrow.", "r²SCAN+U can choose the wrong magnetic order, or give one to a crystal that really has none."], "caution": "The crystal's structure or ground state is in some doubt; see the notes after the results.", "structure": {"cell": {"a": 4.697, "b": 5.908, "c": 10.141, "beta": 90.03}, "sites": [["Li", "2c", 0, 0.2489, 0], ["Li", "2c", 0.4994, 0.2508, 0.4984], ["Ni", "1a", 0.5185, 0, 0.2211], ["Co", "1a", 0.9814, 0, 0.7185], ["Co", "1b", 0.0211, 0.5, 0.2773], ["Co", "1b", 0.4793, 0.5, 0.78], ["P", "1a", 0.0848, 0, 0.401], ["P", "1a", 0.4181, 0, 0.9059], ["P", "1b", 0.5847, 0.5, 0.0926], ["P", "1b", 0.9162, 0.5, 0.5928], ["O", "1a", 0.2056, 0, 0.5423], ["O", "1a", 0.2966, 0, 0.0473], ["O", "1a", 0.7415, 0, 0.9013], ["O", "1a", 0.7605, 0, 0.3972], ["O", "1b", 0.24, 0.5, 0.5959], ["O", "1b", 0.261, 0.5, 0.0953], ["O", "1b", 0.7091, 0.5, 0.9518], ["O", "1b", 0.7934, 0.5, 0.4517], ["O", "2c", 0.2247, 0.2059, 0.3297], ["O", "2c", 0.2785, 0.2058, 0.8341], ["O", "2c", 0.7225, 0.2926, 0.1633], ["O", "2c", 0.7782, 0.2934, 0.6639]], "relaxed_in": "r²SCAN+U (U = 2.4 eV on Ni and 2.3 eV on Co)", "starting_structure": "a calculated one from the Materials Project"}, "values": {"filled_shells": {"Ni 3d": {"electrons_per_atom": 8.2, "centre_eV": -3.09, "lower_mark_eV": -5.7, "upper_mark_eV": -1.4}, "Co 3d": {"electrons_per_atom": 7.2, "centre_eV": -2.59, "lower_mark_eV": -5.4, "upper_mark_eV": -0.5}, "P 3p": {"electrons_per_atom": 1.1, "centre_eV": -6.17, "lower_mark_eV": -7.1, "upper_mark_eV": -3.6}, "O 2p": {"electrons_per_atom": 5.1, "centre_eV": -3.94, "lower_mark_eV": -7.2, "upper_mark_eV": -1.4}}, "shares_within_0.3_eV_of_the_valence_band_top_percent": {"Co 3d": 67, "O 2p": 31, "Ni 3d": 1, "the rest": 1}, "shares_within_0.3_eV_of_the_conduction_band_bottom_percent": {"Co 3d": 69, "Ni 3d": 24, "O 2p": 5, "P 3p": 1, "the rest": 2}, "shares_of_the_highest_filled_state_percent": {"Co 3d": 62, "O 2p": 36, "Ni 3d": 1, "the rest": 1}, "shares_of_the_lowest_empty_state_percent": {"Co 3d": 95, "O 2p": 2, "the rest": 3}, "other_spins_edge_below_the_valence_band_top_eV": 0.05, "other_spins_edge_above_the_conduction_band_bottom_eV": 0.01, "top_and_bottom_have_opposite_spins": false}, "ground_state": {"method": "r²SCAN+U", "program": "our DFT code", "energy_above_hull_meV_per_atom": 0, "magnetic_order": "ferrimagnetic"}, "notes_on_the_results": {"notes": ["The remaining notes are on the crystal's structure and ground state.", "The electrons with a U may settle in several states, and this is the lowest that a search found in this cell."]}, "run_times": {"this_property": ["Our DFT code, r²SCAN+U single point with density of states (28 atoms, 90 k-points, 720-point k-mesh for the density of states, spin-polarised): 5.1 min on 16 vCPUs (Intel Xeon)."]}}